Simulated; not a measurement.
{"property": "core-level binding energies and their shifts (XPS)", "surface": "Si(110), with one H on each top Si atom", "species": "RuO4 (ruthenium tetroxide), adsorbed whole. 2 of its O are each bonded to 1 Si of the surface. Within the slab 1 Si–Si and 1 Si–H bonds opened and 1 Si–H bond formed.", "series": ["Core levels after adsorption of RuO4 on H-ended Si, changing the face"], "slab": "The slab was cut from the bulk crystal, with 5 atomic layers and an H-capped back. The lowest layer and its H are held. Here its cell has 60 Si, 24 H, Ru and 4 O in all, on 1.25 nm², which makes 0.80 of the added species per nm².", "definition": "A binding energy is the energy that takes one electron out of that atom's core shell, with the other electrons relaxed and the nuclei held, as in the main line of an X-ray photoelectron spectrum (XPS). It counts from the clean face's vacuum level, with the substrate's own lines held where they are on the clean face, as spectra are aligned in practice. A measured spectrum counts from the sample's Fermi level, and so lies several eV lower, so it's the distances between the lines here, the substrate's included, that compare with one. A shift is this line less the other, so that a positive one is a higher binding energy. Its initial-state part is the change in the depth of the shell's Kohn–Sham level without a hole, and its final-state part is the rest, which is negative where the hole is better screened. Satellites, multiplets and vibrations are left out.", "method": "Plane-wave PAW DFT in VASP 6.6.1, in r²SCAN, HSE06 and PBEsol, all on that one structure, with a cutoff of 450 eV, real-space projectors, Gaussian smearing of 0.05 eV, a shifted 2×2 mesh, and the Coulomb kernel cut off across the vacuum. The PAW files are Si_GW, H, Ru and O. Each energy is the difference of two self-consistent total energies, with and without the hole (ΔSCF). The hole is spherical and has no spin, and the rest of the core is frozen. The runs have no spin. The electron leaves the slab. Our own classical correction turns the thin slab, with a hole in every cell, into a thick solid with one hole. It treats the hole as a charge in a layered dielectric (after Komsa and Pasquarello, Phys. Rev. Lett. 110, 095505, 2013), whose permittivity is the slab's own answer to a field in r²SCAN. With a hole the bands' fillings are held, with few or no empty bands, so VASP's warnings of too few bands and of their order are expected. The energy is minimised until a step gains under 3 meV, or for at most 16 steps (twice, if those still gain over 30), in PBEsol from the ground state's orbitals, and then in each other functional from the last one's. That aims at the state which grows out of the ground state, though where the hole pulls an empty level down, electrons can drift into it. HSE06 took one point of that mesh, plus r²SCAN's change from there to the whole mesh. Charges are Bader's, from critic2, and count the hole's own. They're only a rough guide to a shift, since a hole makes its atom's basin swell, and the border between two atoms of one element moves easily. So a species' gain of Bader electrons overstates what the hole draws from the slab, most of all where its atom is bonded to the surface. A bond here is a distance within about 0.4 Å of the sum of two covalent radii.", "scale": "The calculation gives only differences, so each functional is made to match one measured line of each element, which no shift depends on: Ru 3d5/2 at 280 eV from the Fermi level in ruthenium (as given by the X-Ray Data Booklet), with HSE06 made to match r²SCAN on RuCp2 gas instead; O 1s at 539.9 eV in H2O gas (as given by Ozaki et al., 2016); Si 2p3/2 at 107.1 eV in SiH4 gas (our estimate from the 107.3 eV that Ozaki et al., 2016 give for Si 2p, which we take for the doublet's centre). ", "known_errors": "Our lab check was on bare and ended faces of Si, Ge, diamond and SiC, small organic molecules on Si and Ge, and bare III–V faces. r²SCAN missed 31 measured shifts between two lines of one element in one sample by 0.12 eV on average, or 25% of their mean size (HSE06 by 0.12 eV and PBEsol by 0.14 eV), and by 0.6 at most, and had the right sign in 24 of the 25 of 0.2 eV or more. It missed 6 distances between lines of unlike elements by 0.17 eV on average, or 0.06% (HSE06 by 0.16 eV and PBEsol by 0.24 eV), and by 0.3 at most. In a change of those from one species or surface to another it missed by 0.23 eV, or 25% of the changes' mean size. That met our own marks. It had no case like this one, with such a species on this sort of substrate, so these values' errors may be larger. A transition metal's own line in a compound is less sure: r²SCAN missed 6 measured shifts of Ti, Cr, Fe and Co between gases by 0.45 eV on average, or 18% (HSE06 by 0.30 eV). The scale of Ru is set in a metallic crystal, and carries over to other materials less well. On such scales r²SCAN's binding energies of gases were off from measurements by -0.1 to +0.1 eV for Sn, -1.2 to -0.3 eV for Ti, -1.1 to -0.3 eV for Cr, +0.3 to +0.4 eV for Fe and +0.2 to +0.9 eV for Co (at most 0.3%), and no other element was tested. A distance between such a line and another element's has that error too, and shifts between like compounds should be surer. On the molecules by which we chose the PAW files, r²SCAN's shifts differed on average from those of all-electron PySCF, whose whole core relaxes, by 0.34 eV for Ru (5%; 3 molecules; 0.07 eV in the final-state part alone), 0.03 eV for O (2%; 8 molecules; 0.05 eV in the final-state part alone) and 0.18 eV for Si (7%; 6 molecules; 0.11 eV in the final-state part alone). In tests on a few insulators and semiconductors, a line moved by 0.03 eV on average and 0.16 at most with the holes twice as far apart, at the same coverage (21 holes, in PBEsol); by 0.03 eV on average and 0.10 at most with a thicker slab (9 holes, in PBEsol); by 0.01 eV on average and 0.08 at most with a finer k-mesh (15 holes, in PBEsol); by 0.03 eV on average and 0.13 at most with a cutoff of 600 eV and exact projectors (9 holes, in r²SCAN). No shift of a surface species from a free molecule was checked against measurements, and such a one also has the error of the face's vacuum level. The lines are for this coverage, and include the field of the species in the other cells. In three PBEsol tests outside metals, a quarter of the coverage moved a line by 0.14 to 0.37 eV, or 14 to 27% of the species' change to the vacuum level. A line also depends on its structure: bonds 0.02 Å shorter moved one molecule's Hf 4f by 0.22 eV.", "substrate": {"about": "Its own lines are of a hole on one atom near the clean slab's middle, which is only 4 Å under its outermost atoms, moved by their initial-state shifts to the mean of that element's atoms there.", "binding_energy_eV": {"Si 2p3/2": {"r²SCAN": 103.88, "HSE06": 103.96, "PBEsol": 104.03}}, "electronic_permittivity_in_the_slab's_middle_in_r²SCAN": 10.7, "change_of_the_vacuum_level_from_the_clean_face's_in_r²SCAN_eV": 0.5}, "lines": [{"line": "Ru 3d5/2", "atom": "Ru1", "which_is": "Ru in RuO4, bonded to 4 O", "atoms_like_it_with_itself": 1, "bond_lengths_ang": {"O": [1.67, 1.67, 1.89, 1.9]}, "height_over_the_clean_face's_outermost_heavy_atom_ang": 3.0, "doubt": "Its energy was slow to settle, probably as electrons drifted into a level that the hole pulls down. So every functional's value may include some or all of that transfer, and a measured line may be split, or lie higher. The functionals differ by over 1 eV, which is far more than usual.", "binding_energy_eV": {"r²SCAN": 288.77, "HSE06": 289.41, "PBEsol": 288.22}, "shifts": [{"from": "free RuO4's Ru bonded to 4 O", "eV": {"r²SCAN": -6.88, "HSE06": -6.8, "PBEsol": -6.63}, "initial-state_part_in_r²SCAN_eV": -3.11, "final-state_part_in_r²SCAN_eV": -3.77}], "in_r²SCAN": {"bader_charge_without_and_with_the_hole_e": [1.88, 1.45], "species'_gain_of_bader_electrons_with_the_hole": 0.82, "correction_for_the_hole's_images_already_included_eV": 2.22}}, {"line": "O 1s", "atom": "O2", "which_is": "O in RuO4, bonded to Ru, and to Si of the surface", "atoms_like_it_with_itself": 2, "bond_lengths_ang": {"Ru": [1.89], "surface Si": [1.7]}, "height_over_the_clean_face's_outermost_heavy_atom_ang": 2.6, "rerun": "So r²SCAN and HSE06 were run again from r²SCAN's own ground state, which stops sooner, with less of that transfer, and those are the values here. Where a transfer is real, the first value may be the better one. PBEsol's correction for the images takes the new dipole too. At first r²SCAN gave 535.60 eV.", "doubt": "Its energy was slow to settle, probably as electrons drifted into a level that the hole pulls down. So every functional's value may include some or all of that transfer, and a measured line may be split, or lie higher. ", "binding_energy_eV": {"r²SCAN": 535.8, "HSE06": 535.82, "PBEsol": 535.9}, "shifts": [{"from": "free RuO4's O bonded to Ru", "eV": {"r²SCAN": -3.51, "HSE06": -3.55, "PBEsol": -3.51}, "initial-state_part_in_r²SCAN_eV": -1.93, "final-state_part_in_r²SCAN_eV": -1.58}], "in_r²SCAN": {"bader_charge_without_and_with_the_hole_e": [-1.14, -0.73], "species'_gain_of_bader_electrons_with_the_hole": 0.3, "range_of_the_like_atoms'_initial-state_shifts_from_this_one_eV": [0.0, 0.18], "correction_for_the_hole's_images_already_included_eV": 2.62}}, {"line": "O 1s", "atom": "O3", "which_is": "O in RuO4, bonded to Ru", "atoms_like_it_with_itself": 2, "bond_lengths_ang": {"Ru": [1.67]}, "height_over_the_clean_face's_outermost_heavy_atom_ang": 3.6, "doubt": "Its energy was slow to settle, probably as electrons drifted into a level that the hole pulls down. So every functional's value may include some or all of that transfer, and a measured line may be split, or lie higher. ", "binding_energy_eV": {"r²SCAN": 535.08, "HSE06": 535.32, "PBEsol": 535.19}, "shifts": [{"from": "free RuO4's O bonded to Ru", "eV": {"r²SCAN": -4.24, "HSE06": -4.07, "PBEsol": -4.23}, "initial-state_part_in_r²SCAN_eV": -1.03, "final-state_part_in_r²SCAN_eV": -3.21}], "in_r²SCAN": {"bader_charge_without_and_with_the_hole_e": [-0.61, -0.46], "species'_gain_of_bader_electrons_with_the_hole": 0.68, "correction_for_the_hole's_images_already_included_eV": 2.36}}, {"line": "Si 2p3/2", "atom": "Si4", "which_is": "surface Si bonded to 2 Si, and to 2 O of the species", "atoms_like_it_with_itself": 1, "bond_lengths_ang": {"Si": [2.37, 2.37], "species O": [1.7, 1.7]}, "height_over_the_clean_face's_outermost_heavy_atom_ang": 0.9, "binding_energy_eV": {"r²SCAN": 105.5, "HSE06": 105.61, "PBEsol": 105.45}, "shifts": [{"from": "the substrate's own line", "eV": {"r²SCAN": 1.61, "HSE06": 1.65, "PBEsol": 1.42}, "initial-state_part_in_r²SCAN_eV": 0.9, "final-state_part_in_r²SCAN_eV": 0.71}], "in_r²SCAN": {"bader_charge_without_and_with_the_hole_e": [1.47, 0.76], "correction_for_the_hole's_images_already_included_eV": 2.44}}, {"line": "Si 2p3/2", "atom": "Si5", "which_is": "surface Si bonded to H and 3 Si", "atoms_like_it_with_itself": 1, "bond_lengths_ang": {"H": [1.51], "Si": [2.33, 2.35, 2.35]}, "height_over_the_clean_face's_outermost_heavy_atom_ang": -2.0, "binding_energy_eV": {"r²SCAN": 104.17, "HSE06": 104.25, "PBEsol": 104.26}, "shifts": [{"from": "the substrate's own line", "eV": {"r²SCAN": 0.29, "HSE06": 0.29, "PBEsol": 0.23}, "initial-state_part_in_r²SCAN_eV": 0.17, "final-state_part_in_r²SCAN_eV": 0.12}], "in_r²SCAN": {"bader_charge_without_and_with_the_hole_e": [0.46, -0.78], "correction_for_the_hole's_images_already_included_eV": 2.21}}], "agreement_of_the_functionals": {"shifts_whose_sign_they_agree_on": 5, "shifts_whose_sign_they_disagree_on": 0, "their_mean_span": "0.15 eV, or 5% of the shifts' mean size"}, "clean_face's_top_atoms'_binding_energies_in_r²SCAN_eV": ["Si bonded to H and 3 Si, 0.0 Å deep: 104.13", "Si bonded to 4 Si, 1.9 Å deep: 103.92"], "structure": {"about": "In Å, with z along the outward normal. The atoms with lines are numbered, and the rest of the species and the slab's nearest atoms follow.", "cell_ang": [[11.531, 0.0, 0.0], [0.0, 10.872, 0.0], [0.0, 0.0, 23.0]], "atoms": ["Ru1 0.00 0.00 0.00", "O2 0.00 -1.85 -0.41", "O3 -1.50 0.48 0.57", "Si4 0.00 -1.70 -2.11", "Si5 0.00 0.17 -5.03", "O 1.50 0.48 0.57", "O 0.00 0.00 -1.90", "H 0.00 -0.92 -3.98", "Si 0.00 -1.23 -6.90", "Si -1.93 1.49 -4.88", "Si 1.93 1.49 -4.88", "Si 2.00 -2.70 -2.87", "Si -2.00 -2.70 -2.87", "H 1.97 2.00 -1.75", "H -1.97 2.00 -1.75", "H 2.32 -3.70 -1.81", "H -2.32 -3.70 -1.81", "H 3.84 -0.34 -1.76", "H -3.84 -0.34 -1.76"]}, "run_times": ["the ground state of a slab in VASP, in PBEsol and then r²SCAN, with its answer to a field (89 atoms): 599 s on 16 vCPUs (AMD EPYC).", "the ground state of a slab in VASP, in PBEsol and then r²SCAN and then HSE06 (89 atoms): 850 s on 16 vCPUs (AMD EPYC).", "a core hole of a slab in VASP, in PBEsol and then r²SCAN, 5 runs (89 atoms): 286 to 449 s each on 16 vCPUs (AMD EPYC).", "a core hole of a slab in VASP, in PBEsol and then r²SCAN and then HSE06, 5 runs (89 atoms): 354 to 877 s each on 16 vCPUs (AMD EPYC, Intel Xeon).", "a core hole of a slab in VASP, in r²SCAN (89 atoms): 300 s on 16 vCPUs (AMD EPYC).", "a core hole of a slab in VASP, in r²SCAN and then HSE06 (89 atoms): 391 s on 16 vCPUs (AMD EPYC)."]}